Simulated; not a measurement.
{"formula": "La6GeN4", "space_group": "Cmcm", "property": "relaxed structure and formation energy", "method": {"name": "r²SCAN", "program": "dft", "known_error": "On compounds other than oxides and halides in our tests, it missed measured formation enthalpies by 0.06 eV per atom and volumes by 1.6% on average. Its competing phases and elements may have used any of our builds. Put on one zero, their energies agreed within 0.13 meV per atom in nine of ten, but about one magnetic run in fifty ended in another state."}, "notes": ["A learned potential took the relaxation's first steps, and DFT finished it. No distortion of lower symmetry was looked for, except any that an order of spins or orbitals brings, so the crystal may be unstable against one.", "The states at the Fermi level are averaged over about 0.1 eV.", "A label such as La1 counts that element's sites, in the structure's order.", "The formation energy is relative to double hcp La, diamond Ge and N₂ molecules.", "Our list of phases has no other structure of this formula, so none was compared."], "structure": {"cell": {"a": 3.836, "b": 12.593, "c": 19.769}, "sites": [["La", "4a", 0, 0, 0], ["La", "4c", 0, 0.1472, 0.25], ["La", "8f", 0, 0.278, 0.5778], ["La", "8f", 0, 0.4581, 0.1493], ["Ge", "4c", 0, 0.8359, 0.25], ["N", "8f", 0, 0.0841, 0.1217], ["N", "8f", 0, 0.3592, 0.0387]], "relaxed_in": "r²SCAN", "before_relaxation": {"source": "a calculated one from the Alexandria database", "space_group": "Cmcm", "cell": {"a": 3.829, "b": 12.559, "c": 19.727}, "sites": [["La", "4a", 0, 0, 0], ["La", "4c", 0, 0.145, 0.25], ["La", "8f", 0, 0.278, 0.5781], ["La", "8f", 0, 0.4566, 0.1486], ["Ge", "4c", 0, 0.831, 0.25], ["N", "8f", 0, 0.0826, 0.1234], ["N", "8f", 0, 0.3592, 0.0396]]}}, "values": {"formation_energy_eV_per_atom": -1.314, "energy_above_hull_meV_per_atom": 17, "cohesive_energy_eV_per_atom": 5.55, "band_gap_eV": 0.0, "states_at_fermi_level_per_eV_per_atom": 0.35, "unenhanced_sommerfeld_coefficient_mJ_per_K2_per_mol_of_atoms": 0.82, "density_g_per_cm3": 6.69, "volume_Å3_per_atom": 21.7, "magnetic_order": "antiferromagnetic", "kind_of_order_is_decided_in_this_method": true, "net_moment_μB_per_formula_unit": 0.0, "dimensions_of_bonding": 3, "is_polar": false, "nearest_neighbours_Å": {"La–N": 2.52, "La–Ge": 3.05}, "neighbours": {"La1": "6 N (2 at 2.63 and 4 at 2.72 Å) and 12 La at 3.56 to 3.84 Å [LaN₆ octahedron]", "La2": "2 N at 2.66 Å (145° apart), 2 Ge at 3.05 Å and 10 La (4 at 3.65, 2 at 3.84 and 4 at 4.02 Å) [1 more Ge at 3.92 Å]", "La3": "5 N (1 at 2.52, 2 at 2.69 and 2 at 2.73 Å), 12 La at 3.61 to 4.02 Å and 1 Ge at 3.69 Å", "La4": "3 N (1 at 2.52 and 2 at 2.55 Å), 2 Ge at 3.16 Å and 10 La at 3.56 to 3.98 Å", "Ge": "8 La (2 at 3.05, 4 at 3.16 and 2 at 3.69 Å) [1 more La at 3.92 Å]", "N1 and N2": "6 La at 2.52 to 2.73 Å"}, "shortest_distances_of_other_pairs_Å": {"Ge–Ge": 3.84}, "lowest_mixture_of_other_formulas": [{"formula": "La6N5", "space_group": "C2/m", "share_of_atoms": 0.667, "formation_energy_eV_per_atom": -1.408, "structure_is_from": "Alexandria"}, {"formula": "La4Ge3", "space_group": "I-43d", "share_of_atoms": 0.212, "formation_energy_eV_per_atom": -0.974, "structure_is_by_analogy": true}, {"formula": "LaN", "space_group": "I4mm", "share_of_atoms": 0.121, "formation_energy_eV_per_atom": -1.531, "structure_is_from": "our own calculations"}], "energy_above_that_mixture_meV_per_atom": 17}, "notes_on_the_results": {"notes": ["The hull is built from a list of measured and predicted phases of these elements, in the same method. Most of those were relaxed by a learned potential and then loosely by DFT, which in a few left the potential's cell as it was. Unlike the crystal, the competing phases and elements weren't searched for opposed orders of spins that no one atom holds, which could lower some of them.", "Through its 2 to 6 N, each La shares edges with 0 to 12 La, and corners with 6 to 10 La (La–N–La 89 to 179°). That count leaves out Ge.", "The LaN in the mixture lies 12 meV per atom below a measured form, which is in space group Fm-3m (COD 1537959).", "The relaxed crystal is itself among the listed phases, one from Alexandria.", "Each spin is spread over several atoms or lies between them. The spin density's absolute value adds up to 0.72 μB per formula unit, and the moments within atomic spheres, without their signs, to 0.10. The state that counts as parallel spins has a net moment of 0.68 μB per formula unit. DFT often gives a metal weak moments that the real one lacks, so this one's may not be real."]}, "run_times": {"relaxation_and_ground_state": ["The learned potential PET-MAD, first guess at the structure, which DFT may not use (22 atoms): 12 s on 4 vCPUs (AMD EPYC).", "r²SCAN single point, 23 runs: from 26 s (22 atoms, 96 k-points, light settings) to 6.0 min (44 atoms, 40 k-points, spin-polarised, light settings) on 4 vCPUs, summing to 58 min.", "r²SCAN single point, 7 runs (44 atoms, spin-polarised): from 2.8 min to 15 min (both of those: 162 k-points) on 16 vCPUs (Intel Xeon), summing to 40 min.", "r²SCAN relaxation, 2 runs (spin-polarised): 50 s (22 atoms, 80 k-points, 7 steps) and 7.2 min (44 atoms, 40 k-points, 5 steps) on 16 vCPUs.", "r²SCAN relaxation (22 atoms, 80 k-points, 5 steps): 2.2 min on 4 vCPUs (Intel Xeon Platinum 8488C).", "r²SCAN single point, 3 runs (spin-polarised, light settings): from 1.7 min (22 atoms, 96 k-points) to 3.9 min (44 atoms, 48 k-points) on 4 vCPUs, summing to 7.5 min.", "r²SCAN single point with band energies (44 atoms, 162 k-points, bands at 99 k-points, spin-polarised): 6.2 min on 16 vCPUs (Intel Xeon).", "Together these used 19 vCPU-hours."]}}